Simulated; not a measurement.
{"formula": "Ga(SO4)(OH)", "space_group": "C2/c", "property": "refractive index and optical absorption", "method": {"name": "r²SCAN by independent particles, moved to HSE06's gap, without excitons, local fields, phonons or spin–orbit coupling", "program": "dft", "known_error": "In our tests on 54 crystals with direct gaps over 1.2 eV, it missed the refractive index measured below the gap by 3% on average, while Abbe numbers were about a quarter too high, and absorption near the edge was often only half the measured."}, "notes": ["The onsets share the error of HSE06's gap. In our tests on 19 crystals other than halides to which it gave over 6 eV, HSE06 missed the measured gap, mostly an edge of absorption, by 0.65 eV on average, and was usually too narrow.", "The remaining notes are on the crystal's structure and ground state.", "The gap in r²SCAN is typically 20 to 30% too narrow, by our tests."], "values": {"refractive_index_at_long_wavelengths": 1.66, "electronic_permittivity": 2.74, "refractive_index_at_589_nm": 1.67, "refractive_index_at_589_nm_by_polarisation": {"nearly perpendicular to the bc plane": 1.66, "at 7° from c": 1.67, "along b": 1.68}, "birefringence_at_long_wavelengths": 0.028, "birefringence_at_589_nm": 0.027, "abbe_number": 79, "onset_of_direct_absorption_at_1_per_μm_eV": 6.83, "onset_above_band_gap_eV": 0.58, "onset_of_direct_absorption_at_10_per_μm_eV": 8.16, "direct_absorption_at_589_nm_per_μm": 0, "efficiency_of_an_ideal_solar_cell_0.5_μm_thick_by_direct_absorption_percent": 0.0}, "structure": {"cell": {"a": 7.291, "b": 7.135, "c": 7.161, "beta": 119.4}, "sites": [["Ga", "4a", 0, 0, 0], ["H", "4e", 0, 0.2269, 0.25], ["S", "4e", 0, 0.6175, 0.25], ["O", "4e", 0, 0.0912, 0.25], ["O", "8f", 0.0025, 0.2645, 0.9207], ["O", "8f", 0.1836, 0.4919, 0.3407]], "relaxed_in": "r²SCAN", "starting_structure": "a guess, made by putting other elements into another crystal's structure, and relaxing or resizing it with learned potentials"}, "ground_state": {"method": "r²SCAN", "program": "dft", "energy_above_hull_meV_per_atom": 0, "magnetic_order": "none"}, "notes_on_the_results": {"notes": ["Every transition is moved up by 1.28 eV, which makes the least direct gap 6.25 eV, as in HSE06. That is also its band gap.", "The transition across r²SCAN's least direct gap, at Γ, is forbidden or nearly so: its Kane energy 2|p|²/m is under 0.01 eV. The first transition at that point whose mean Kane energy is 1 eV or more lies 1.73 eV higher.", "Direct absorption that is under 1 per μm, but can still matter in a thick piece, begins at the least direct gap of 6.25 eV.", "Some polarisation reaches 1 per μm at 6.67 eV, and at 7.78 eV all of them do, a spread of 1.11 eV. The first polarisation lies perpendicular to the bc plane and the last along b, 90° apart.", "Up to 13 eV, the mean ε₂, smoothed by 0.1 eV, has a peak of 3.7 at 12.0 eV."]}, "run_times": {"this_property": ["HSE06 single point with band energies (16 atoms, 45 k-points, bands at 5 k-points): 17 s on 16 vCPUs (Intel Xeon).", "r²SCAN single point with independent-particle optics (16 atoms, 128 k-points, 64-point k-mesh for the optics, 90 bands, k·p interpolation between the k-points): 70 s on 4 vCPUs (Intel Xeon).", "r²SCAN single point with independent-particle optics (16 atoms, 128 k-points, 1 k-point for the optics, 27 empty bands): 28 s on 4 vCPUs (Intel Xeon).", "Together these used 11 vCPU-minutes."]}}